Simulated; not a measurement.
{"material": "Ge/AlAs₀.₃₇₅P₀.₆₂₅ on Ge(110)", "family": "junctions between semiconductors of different families", "design": {"substrate": "Ge", "face": "110", "first": "Ge", "second": "AlAs0.375P0.625"}, "junction": "Ge/AlAs₀.₃₇₅P₀.₆₂₅ on Ge(110)", "substrate": "Ge", "face": "110", "method": "VASP. Each layer is strained to the substrate's lattice and relaxed in r²SCAN+rVV10. Its band edges are HSE06's, plus the shift that spin–orbit coupling gives the valence edge in r²SCAN. A superlattice of the two, relaxed in r²SCAN, lines them up. An alloy's conduction edge is the centre of its lowest unfolded valley. Its valence edge comes from the centre of its cell's three top levels, split again by the standard three-band formula, with its parents' calculated splitting under this strain and the cell's own strength of spin–orbit coupling.", "check_against_measurements": {"summary": "Against 14 measured junctions between families, the barrier for holes missed by 0.38 eV on average and by up to 0.75. Ten have germanium or its tin alloy as one side, six of them from one laboratory, and all ten steps came out too large in size. Only two join a III–V to a II–VI, and both came out about 0.2 eV too small. The other two, with silicon and copper chloride, came out 0.6 eV too small, and silicon-rich layers were left out of these rules after that was seen. Ten were measured on (001), where the offset depends on the interface's make-up, and all were calculated on (110). Barriers for electrons missed by 0.34 on average, their changes were no better than predicting none, and the gaps weren't scored.", "properties": {"barrier for holes": {"bar": "missed, with values 0.38 eV off on average against a bar of 0.34, though its error in a change is 0.17 where predicting no change has 0.49", "least_change_taken_as_resolved": "0.65 eV"}}, "failed": {"barrier for electrons": "an error in a change of 0.34 eV, against a bar of 0.17 and 0.33 for predicting no change"}}, "limits": "The atoms are at rest and the interfaces abrupt. Each layer is taken as coherent and uniform, whether or not it could be grown so. This method's gaps are mostly too small, by up to about 0.3 eV in cubic III–V compounds, 0.5 in cubic II–VI ones and 0.9 in ZnO, so it can close a narrow gap that is really open. Real interfaces between families mix and dope each other, which is left out. Against the centre of the top levels in cells of 256 atoms, in r²SCAN without spin–orbit coupling, an alloy's valence edge was mostly within 0.04 eV, but up to 0.12 too low in alloys of very unlike anions, whose highest, partly localised level lay up to 0.18 above it. The small cell also mixes the valleys, so the conduction edge can lie 0.3 eV above the cell's lowest level, and is then uncertain by about 0.1.", "definition": "A barrier is the step in energy that a carrier meets in passing from the first layer into the second, as the mean of the superlattice's two interfaces. For electrons it is the second layer's conduction edge less the first's, and for holes the first layer's valence edge less the second's.", "barriers_eV": {"HSE06": {"electrons": -0.166, "holes": 1.362}, "HSE06 with spin–orbit coupling": {"electrons": -0.166, "holes": 1.437}}, "alignment_as_calculated": "of type II, with electrons in the second layer and holes in the first, whose edges lie 0.55 eV apart (within the method's error of touching), though its smaller barrier is near enough to zero for the method's error to change the type", "first_layer": {"material": "Ge", "cell": "four atoms", "unstrained_a_by_Vegards_law_A": 5.65, "mean_strain_in_plane_percent": 0.0, "strain_along_growth_axis_percent": -0.0, "mean_tensile_stress_in_plane_GPa": -0.1, "mean_bond_lengths_A": {"Ge–Ge": 2.447}, "band_gap_eV": {"HSE06": 0.812, "HSE06 with spin–orbit coupling": 0.716}, "HSE06_valleys_above_conduction_edge_eV": {"L": [-0.0, -0.0, 0.0, 0.0], "Γ": [0.09], "Δ": [0.24, 0.24, 0.24], "X": [0.44, 0.44, 0.44]}, "r2SCAN_splitting_of_top_two_valence_bands_eV": 0.0, "structure_before_relaxing": {"cell_A": [[3.995, 0.0, 0.0], [0.0, 5.65, 0.0], [0.0, 0.0, 3.995]], "symbols": ["Ge", "Ge", "Ge", "Ge"], "positions_A": [[0.0, 0.0, 0.999], [0.0, 1.412, 2.996], [1.998, 2.825, 2.996], [1.998, 4.238, 0.999]]}, "structure_after_relaxing": {"cell_A": [[3.995, 0.0, 0.0], [0.0, 5.65, 0.0], [0.0, 0.0, 3.995]], "symbols": ["Ge", "Ge", "Ge", "Ge"], "positions_A": [[0.0, 0.0, 0.999], [0.0, 1.412, 2.996], [1.998, 2.825, 2.996], [1.998, 4.238, 0.999]]}}, "second_layer": {"material": "AlAs0.375P0.625", "cell": "one special quasirandom structure of 32 atoms", "unstrained_a_by_Vegards_law_A": 5.539, "mean_strain_in_plane_percent": 2.0, "strain_along_growth_axis_percent": -1.13, "mean_tensile_stress_in_plane_GPa": 3.6, "mean_bond_lengths_A": {"Al–As": 2.46, "Al–P": 2.399}, "band_gap_eV": {"HSE06": 2.008, "HSE06 with spin–orbit coupling": 1.987}, "HSE06_valleys_above_conduction_edge_eV": {"X": [0.0, 0.0, 0.03], "Δ": [0.15, 0.15, 0.18], "L": [0.87, 0.87, 1.13, 1.13], "Γ": [1.17]}, "splitting_of_top_two_valence_bands_from_its_parents_under_this_strain_eV": 0.196, "small_cells_own_highest_level_above_the_valence_edge_eV": 0.005, "structure_before_relaxing": {"cell_A": [[7.99, 0.0, 0.0], [0.0, 11.3, 0.0], [0.0, 0.0, 7.741]], "symbols": ["Al", "As", "Al", "As", "Al", "P", "Al", "As", "Al", "P", "Al", "P", "Al", "P", "Al", "As", "Al", "As", "Al", "P", "Al", "P", "Al", "As", "Al", "P", "Al", "P", "Al", "P", "Al", "P"], "positions_A": [[0.0, 0.0, 0.968], [0.0, 1.412, 2.903], [1.998, 2.825, 2.903], [1.998, 4.238, 0.968], [0.0, 0.0, 4.838], [0.0, 1.412, 6.773], [1.998, 2.825, 6.773], [1.998, 4.238, 4.838], [0.0, 5.65, 0.968], [0.0, 7.062, 2.903], [1.998, 8.475, 2.903], [1.998, 9.888, 0.968], [0.0, 5.65, 4.838], [0.0, 7.062, 6.773], [1.998, 8.475, 6.773], [1.998, 9.888, 4.838], [3.995, 0.0, 0.968], [3.995, 1.412, 2.903], [5.993, 2.825, 2.903], [5.993, 4.238, 0.968], [3.995, 0.0, 4.838], [3.995, 1.412, 6.773], [5.993, 2.825, 6.773], [5.993, 4.238, 4.838], [3.995, 5.65, 0.968], [3.995, 7.062, 2.903], [5.993, 8.475, 2.903], [5.993, 9.888, 0.968], [3.995, 5.65, 4.838], [3.995, 7.062, 6.773], [5.993, 8.475, 6.773], [5.993, 9.888, 4.838]]}, "structure_after_relaxing": {"cell_A": [[7.99, 0.0, 0.0], [0.0, 11.3, 0.0], [0.0, 0.0, 7.745]], "symbols": ["Al", "As", "Al", "As", "Al", "P", "Al", "As", "Al", "P", "Al", "P", "Al", "P", "Al", "As", "Al", "As", "Al", "P", "Al", "P", "Al", "As", "Al", "P", "Al", "P", "Al", "P", "Al", "P"], "positions_A": [[-0.002, -0.07, 0.927], [-0.015, 1.4, 2.891], [1.998, 2.816, 2.903], [1.998, 4.274, 0.95], [-0.05, -0.026, 4.884], [-0.015, 1.398, 6.793], [1.998, 2.742, 6.78], [1.998, 4.274, 4.86], [-0.048, 5.676, 0.961], [-0.014, 7.098, 2.889], [1.998, 8.439, 2.857], [1.998, 9.874, 0.955], [-0.002, 5.721, 4.847], [-0.014, 7.098, 6.791], [1.998, 8.423, 6.822], [1.998, 9.878, 4.851], [3.997, -0.07, 0.927], [4.011, 1.4, 2.891], [5.993, 2.862, 2.856], [5.993, 4.273, 0.949], [4.045, -0.026, 4.884], [4.01, 1.398, 6.793], [5.993, 2.787, 6.823], [5.993, 4.273, 4.857], [4.043, 5.676, 0.961], [4.009, 7.098, 2.889], [5.993, 8.482, 2.901], [5.993, 9.875, 0.956], [3.998, 5.721, 4.847], [4.009, 7.098, 6.791], [5.993, 8.466, 6.78], [5.993, 9.873, 4.853]]}}, "superlattice_before_relaxing": {"cell_A": [[7.99, 0.0, 0.0], [0.0, 11.3, 0.0], [0.0, 0.0, 31.471]], "symbols": ["Ge", "Ge", "Ge", "Ge", "Ge", "Ge", "Ge", "Ge", "Ge", "Ge", "Ge", "Ge", "Ge", "Ge", "Ge", "Ge", "Ge", "Ge", "Ge", "Ge", "Ge", "Ge", "Ge", "Ge", "Ge", "Ge", "Ge", "Ge", "Ge", "Ge", "Ge", "Ge", "Ge", "Ge", "Ge", "Ge", "Ge", "Ge", "Ge", "Ge", "Ge", "Ge", "Ge", "Ge", "Ge", "Ge", "Ge", "Ge", "Ge", "Ge", "Ge", "Ge", "Ge", "Ge", "Ge", "Ge", "Ge", "Ge", "Ge", "Ge", "Ge", "Ge", "Ge", "Ge", "Al", "As", "Al", "As", "Al", "P", "Al", "As", "Al", "P", "Al", "P", "Al", "P", "Al", "As", "Al", "As", "Al", "P", "Al", "P", "Al", "As", "Al", "P", "Al", "P", "Al", "P", "Al", "P", "Al", "As", "Al", "As", "Al", "P", "Al", "As", "Al", "P", "Al", "P", "Al", "P", "Al", "As", "Al", "As", "Al", "P", "Al", "P", "Al", "As", "Al", "P", "Al", "P", "Al", "P", "Al", "P"], "positions_A": [[7.99, 0.0, 0.999], [7.99, 1.412, 2.996], [1.998, 2.825, 2.996], [1.998, 4.238, 0.999], [7.99, 0.0, 4.994], [7.99, 1.412, 6.992], [1.998, 2.825, 6.992], [1.998, 4.238, 4.994], [7.99, 0.0, 8.989], [7.99, 1.412, 10.987], [1.998, 2.825, 10.987], [1.998, 4.238, 8.989], [7.99, 0.0, 12.984], [7.99, 1.412, 14.982], [1.998, 2.825, 14.982], [1.998, 4.238, 12.984], [7.99, 5.65, 0.999], [7.99, 7.062, 2.996], [1.998, 8.475, 2.996], [1.998, 9.888, 0.999], [7.99, 5.65, 4.994], [7.99, 7.062, 6.992], [1.998, 8.475, 6.992], [1.998, 9.888, 4.994], [7.99, 5.65, 8.989], [7.99, 7.062, 10.987], [1.998, 8.475, 10.987], [1.998, 9.888, 8.989], [7.99, 5.65, 12.984], [7.99, 7.062, 14.982], [1.998, 8.475, 14.982], [1.998, 9.888, 12.984], [3.995, 0.0, 0.999], [3.995, 1.412, 2.996], [5.993, 2.825, 2.996], [5.993, 4.238, 0.999], [3.995, 0.0, 4.994], [3.995, 1.412, 6.992], [5.993, 2.825, 6.992], [5.993, 4.238, 4.994], [3.995, 0.0, 8.989], [3.995, 1.412, 10.987], [5.993, 2.825, 10.987], [5.993, 4.238, 8.989], [3.995, 0.0, 12.984], [3.995, 1.412, 14.982], [5.993, 2.825, 14.982], [5.993, 4.238, 12.984], [3.995, 5.65, 0.999], [3.995, 7.062, 2.996], [5.993, 8.475, 2.996], [5.993, 9.888, 0.999], [3.995, 5.65, 4.994], [3.995, 7.062, 6.992], [5.993, 8.475, 6.992], [5.993, 9.888, 4.994], [3.995, 5.65, 8.989], [3.995, 7.062, 10.987], [5.993, 8.475, 10.987], [5.993, 9.888, 8.989], [3.995, 5.65, 12.984], [3.995, 7.062, 14.982], [5.993, 8.475, 14.982], [5.993, 9.888, 12.984], [7.988, 11.23, 16.907], [7.975, 1.4, 18.871], [1.998, 2.816, 18.884], [1.998, 4.274, 16.931], [7.941, 11.274, 20.864], [7.976, 1.398, 22.773], [1.998, 2.742, 22.761], [1.998, 4.274, 20.84], [7.943, 5.676, 16.942], [7.976, 7.098, 18.87], [1.998, 8.439, 18.838], [1.998, 9.874, 16.936], [7.988, 5.721, 20.827], [7.976, 7.098, 22.772], [1.998, 8.423, 22.803], [1.998, 9.878, 20.832], [3.997, 11.23, 16.907], [4.011, 1.4, 18.871], [5.993, 2.862, 18.837], [5.993, 4.273, 16.93], [4.045, 11.274, 20.864], [4.01, 1.398, 22.773], [5.993, 2.787, 22.804], [5.993, 4.273, 20.838], [4.043, 5.676, 16.942], [4.009, 7.098, 18.87], [5.993, 8.482, 18.882], [5.993, 9.875, 16.937], [3.998, 5.721, 20.827], [4.009, 7.098, 22.772], [5.993, 8.466, 22.761], [5.993, 9.873, 20.834], [7.988, 11.23, 24.652], [7.975, 1.4, 26.616], [1.998, 2.816, 26.629], [1.998, 4.274, 24.676], [7.941, 11.274, 28.609], [7.976, 1.398, 30.518], [1.998, 2.742, 30.506], [1.998, 4.274, 28.585], [7.943, 5.676, 24.687], [7.976, 7.098, 26.615], [1.998, 8.439, 26.583], [1.998, 9.874, 24.681], [7.988, 5.721, 28.572], [7.976, 7.098, 30.517], [1.998, 8.423, 30.548], [1.998, 9.878, 28.577], [3.997, 11.23, 24.652], [4.011, 1.4, 26.616], [5.993, 2.862, 26.582], [5.993, 4.273, 24.675], [4.045, 11.274, 28.609], [4.01, 1.398, 30.518], [5.993, 2.787, 30.549], [5.993, 4.273, 28.583], [4.043, 5.676, 24.687], [4.009, 7.098, 26.615], [5.993, 8.482, 26.627], [5.993, 9.875, 24.682], [3.998, 5.721, 28.572], [4.009, 7.098, 30.517], [5.993, 8.466, 30.506], [5.993, 9.873, 28.579]]}, "superlattice_after_relaxing": {"cell_A": [[7.99, 0.0, 0.0], [0.0, 11.3, 0.0], [0.0, 0.0, 31.471]], "symbols": ["Ge", "Ge", "Ge", "Ge", "Ge", "Ge", "Ge", "Ge", "Ge", "Ge", "Ge", "Ge", "Ge", "Ge", "Ge", "Ge", "Ge", "Ge", "Ge", "Ge", "Ge", "Ge", "Ge", "Ge", "Ge", "Ge", "Ge", "Ge", "Ge", "Ge", "Ge", "Ge", "Ge", "Ge", "Ge", "Ge", "Ge", "Ge", "Ge", "Ge", "Ge", "Ge", "Ge", "Ge", "Ge", "Ge", "Ge", "Ge", "Ge", "Ge", "Ge", "Ge", "Ge", "Ge", "Ge", "Ge", "Ge", "Ge", "Ge", "Ge", "Ge", "Ge", "Ge", "Ge", "Al", "As", "Al", "As", "Al", "P", "Al", "As", "Al", "P", "Al", "P", "Al", "P", "Al", "As", "Al", "As", "Al", "P", "Al", "P", "Al", "As", "Al", "P", "Al", "P", "Al", "P", "Al", "P", "Al", "As", "Al", "As", "Al", "P", "Al", "As", "Al", "P", "Al", "P", "Al", "P", "Al", "As", "Al", "As", "Al", "P", "Al", "P", "Al", "As", "Al", "P", "Al", "P", "Al", "P", "Al", "P"], "positions_A": [[7.989, 0.04, 1.014], [7.992, 1.523, 2.973], [1.998, 2.946, 3.002], [1.998, 4.254, 0.941], [7.99, 0.097, 4.97], [7.99, 1.507, 6.974], [1.998, 2.921, 6.996], [1.998, 4.336, 5.003], [7.99, 0.096, 8.974], [7.991, 1.511, 10.967], [1.998, 2.926, 10.988], [1.998, 4.336, 8.99], [7.987, 0.118, 12.968], [7.987, 1.425, 15.03], [1.998, 2.84, 14.933], [1.998, 4.337, 12.992], [7.988, 5.684, 0.992], [7.992, 7.165, 2.96], [1.998, 8.588, 3.002], [1.998, 9.915, 0.955], [7.99, 5.749, 4.969], [7.99, 7.16, 6.974], [1.998, 8.573, 7.001], [1.998, 9.981, 5.004], [7.99, 5.749, 8.976], [7.991, 7.155, 10.981], [1.998, 8.572, 11.007], [1.998, 9.982, 9.002], [7.99, 5.758, 12.987], [7.982, 7.097, 15.032], [1.998, 8.509, 14.962], [1.998, 9.999, 13.005], [3.996, 0.04, 1.014], [3.994, 1.523, 2.973], [5.993, 2.941, 3.004], [5.993, 4.256, 0.947], [3.995, 0.097, 4.97], [3.996, 1.507, 6.974], [5.993, 2.922, 7.001], [5.993, 4.335, 5.005], [3.995, 0.096, 8.974], [3.994, 1.511, 10.967], [5.993, 2.923, 11.002], [5.993, 4.335, 9.001], [3.998, 0.118, 12.968], [3.999, 1.425, 15.03], [5.993, 2.868, 14.979], [5.993, 4.339, 13.009], [3.997, 5.684, 0.992], [3.994, 7.165, 2.96], [5.993, 8.584, 2.989], [5.993, 9.916, 0.942], [3.995, 5.749, 4.969], [3.996, 7.16, 6.974], [5.993, 8.574, 6.995], [5.993, 9.981, 4.994], [3.995, 5.749, 8.976], [3.995, 7.155, 10.981], [5.993, 8.569, 11.004], [5.993, 9.981, 8.999], [3.995, 5.758, 12.987], [4.003, 7.097, 15.032], [5.993, 8.524, 14.96], [5.993, 10.001, 12.997], [7.99, 11.152, 16.937], [7.973, 1.308, 18.907], [1.998, 2.705, 18.889], [1.998, 4.218, 16.971], [7.941, 11.187, 20.89], [7.976, 1.317, 22.791], [1.998, 2.658, 22.76], [1.998, 4.187, 20.835], [7.938, 5.608, 16.998], [7.975, 7.015, 18.922], [1.998, 8.337, 18.843], [1.998, 9.799, 16.954], [7.987, 5.632, 20.856], [7.977, 7.015, 22.789], [1.998, 8.34, 22.797], [1.998, 9.795, 20.827], [3.996, 11.152, 16.937], [4.012, 1.308, 18.907], [5.993, 2.757, 18.839], [5.993, 4.204, 16.958], [4.045, 11.187, 20.89], [4.009, 1.317, 22.791], [5.993, 2.702, 22.799], [5.993, 4.186, 20.832], [4.048, 5.608, 16.998], [4.011, 7.015, 18.922], [5.993, 8.385, 18.899], [5.993, 9.804, 16.967], [3.998, 5.632, 20.856], [4.009, 7.015, 22.789], [5.993, 8.381, 22.762], [5.993, 9.791, 20.84], [7.989, 11.148, 24.664], [7.975, 1.316, 26.631], [1.998, 2.729, 26.623], [1.998, 4.189, 24.673], [7.944, 11.169, 28.614], [7.983, 1.339, 30.493], [1.998, 2.688, 30.506], [1.998, 4.193, 28.567], [7.943, 5.59, 24.694], [7.976, 7.016, 26.614], [1.998, 8.352, 26.561], [1.998, 9.794, 24.669], [7.989, 5.625, 28.561], [7.984, 7.022, 30.491], [1.998, 8.349, 30.521], [1.998, 9.786, 28.544], [3.997, 11.148, 24.664], [4.011, 1.316, 26.631], [5.993, 2.776, 26.565], [5.993, 4.189, 24.663], [4.042, 11.169, 28.614], [4.003, 1.339, 30.493], [5.993, 2.703, 30.505], [5.993, 4.192, 28.548], [4.042, 5.59, 24.694], [4.01, 7.016, 26.614], [5.993, 8.396, 26.606], [5.993, 9.796, 24.673], [3.997, 5.625, 28.561], [4.002, 7.022, 30.491], [5.993, 8.385, 30.477], [5.993, 9.78, 28.547]]}, "run_times": ["r²SCAN+rVV10 relaxation of a strained layer in VASP, 2 runs (4 to 32 atoms): 65 to 1,013 s each on 16 vCPUs (AMD EPYC, Intel Xeon).", "r²SCAN and HSE06 levels of a strained layer in VASP, 2 runs (4 to 32 atoms): 246 to 473 s each on 16 vCPUs (AMD EPYC, Intel Xeon).", "r²SCAN levels of a strained layer, without and with spin–orbit coupling, in VASP, 2 runs (4 to 32 atoms): 62 to 218 s each on 16 vCPUs (AMD EPYC, Intel Xeon).", "r²SCAN relaxation of the superlattice in VASP (128 atoms): 2,060 s on 60 vCPUs (AMD EPYC)."]}